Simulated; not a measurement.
{"formula": "Nb3Al2N", "space_group": "P4_132", "property": "vacancy", "of": {"defect": "Al vacancy", "charge": 0}, "method": {"name": "r²SCAN supercell, relaxed in a fixed cell", "program": "dft", "known_error": "In 25 pure metals the vacancy's energy was 0.3 eV from the measured one on average and up to 1.1 eV off; no alloy or metallic compound was checked, and of magnetic compounds only two oxides, whose O vacancies were 0.3 and 0.9 eV too high."}, "notes": ["It is in a supercell of 48 atoms that repeats every 9.9 Å.", "In the compound the chemical potential of Al is at most its element's, and wherever it is lower, the vacancy costs less by as much."], "values": {"formation_energy_with_its_atom_put_in_its_element_eV": 2.27, "the_same_with_no_atom_moved_eV": 2.78, "element_as": "fcc Al (space group Fm-3m)", "change_of_net_moment_muB": 0.0}, "structure": {"cell": {"a": 7.036}, "sites": [["Nb", "12d", 0.125, 0.2051, 0.4551], ["Al", "8c", 0.0716, 0.0716, 0.0716], ["N", "4a", 0.375, 0.375, 0.375]], "relaxed_in": "r²SCAN", "starting_structure": "a calculated one from the Materials Project"}, "ground_state": {"method": "r²SCAN", "program": "dft", "energy_above_hull_meV_per_atom": 0, "magnetic_order": "none"}, "notes_on_the_results": {"notes": ["Relaxing moves the nearest atoms: 3 Al by 0.29 Å inwards; 9 Nb by 0.04 Å outwards on average.", "A learned potential (PET-OMat) gave DFT its first guess, and found no other low minimum by pushing the atoms around this vacancy."]}, "run_times": {"this_property": ["The learned potential PET-OMat, relaxations of a supercell with a vacancy (47 atoms, 1 defect position): 41 s on 16 vCPUs (AMD EPYC).", "r²SCAN relaxation in a fixed cell, 2 runs (3×3×3 k-mesh, 4 steps): 15 s (48 atoms) and 19 s (47 atoms) on 16 vCPUs (AMD EPYC).", "r²SCAN single point, 5 runs: from 13 s (47 atoms, 3×3×3 k-mesh) to 60 s (47 atoms, 3×3×3 k-mesh, spin-polarised) on 16 vCPUs (AMD EPYC), summing to 2.5 min.", "r²SCAN single point (24 atoms, 54 k-points): 13 s on 4 vCPUs (AMD EPYC).", "Together these used 60 vCPU-minutes.", "Its runs, timed or not, include those on the perfect crystal, but not any shared ones behind its element's energy."]}}